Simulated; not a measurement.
{"formula": "NbMnRuSn", "space_group": "F-43m", "property": "magnetic moments under pressure", "method": {"name": "r²SCAN, from cells of slightly less and more volume with the shape and atoms relaxed, at 0 K", "program": "dft", "known_error": "In our tests of r²SCAN on three strongly magnetic metals, the net moment's fall with pressure was within 12% of the measured one in two of them, but three times too small in YFe₂, and in 29 crystals whose d ln m/d ln V was 1 or more, another meta-GGA found no magnetic order in half, and typically differed by a factor of two in the rest."}, "notes": ["The values leave out spin–orbit coupling.", "The remaining notes are on the crystal's structure and ground state.", "r²SCAN can give a metal moments that are too large, or that the real one lacks, and can choose the wrong order."], "caution": "The crystal's structure or ground state is in some doubt; see the notes after the results.", "structure": {"cell": {"a": 6.374}, "sites": [["Nb", "4a", 0, 0, 0], ["Mn", "4c", 0.25, 0.25, 0.25], ["Ru", "4d", 0.75, 0.75, 0.75], ["Sn", "4b", 0.5, 0.5, 0.5]], "relaxed_in": "r²SCAN", "starting_structure": "a calculated one from the Open Quantum Materials Database"}, "values": {"log_moment_slope_with_log_volume": 0.86, "hydrostatic_bulk_modulus_GPa": 172}, "ground_state": {"method": "r²SCAN", "program": "dft", "energy_above_hull_meV_per_atom": 83, "magnetic_order": "antiferromagnetic"}, "notes_on_the_results": {"notes": ["With 2% less and more volume (steps of 0.02 in ln V), and the shape and atoms relaxed, in the same magnetic order, the pressure changes by +3.59 and −3.30 GPa, which is a bulk modulus of 172 GPa.", "The integral of the spin density's size, which is 1.04 μB per atom, changes by −1.77% when squeezed and by +1.68% when stretched, so d ln m/d ln V is 0.86.", "The remaining notes are on the crystal's structure and ground state.", "In its magnetic order, a distortion strains the crystal by up to 0.4%, which is averaged out in the structure that is given."]}, "run_times": {"this_property": ["r²SCAN relaxation in a fixed cell, 7 runs (8 atoms, 640 k-points, spin-polarised, 1 step): 14 to 32 s each on 16 vCPUs (Intel Xeon), summing to 2.6 min."]}}